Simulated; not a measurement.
{"formula": "Ba4CaZr5O15", "space_group": "I-42m", "property": "point defect", "of": {"defect": "O vacancy", "site": ["O", "8i", 0.2117, 0.2117, 0.85]}, "method": {"name": "r²SCAN supercell at one k-point, searched from several starting structures in PBEsol, corrected for its size, and set against HSE06's band edges", "program": "VASP 6.6.1, with our DFT code for the band edges and the permittivity, and pydefect 0.10.1 for the correction", "known_error": "Seven anion vacancies' levels were 0.6 eV from measured ones on average; formation energies were 0.5 eV off for Schottky and Frenkel pairs, nearly all in halides, and a like calculation of neutral oxygen vacancies was 0.8 eV off."}, "notes": ["The remaining notes are on the crystal's structure and ground state.", "The gap in r²SCAN is typically 20 to 30% too narrow, by our tests."], "caution": "Some of these results are doubtful; see the notes after them.", "values": {"stable_charges": null, "transition_levels": null, "formation_energy_with_fermi_level_at_valence_band_top_eV": null, "formation_energy_with_fermi_level_in_mid_gap_eV": null}, "structure": {"cell": {"a": 5.881, "c": 42.026}, "sites": [["Ba", "2a", 0, 0, 0], ["Ba", "2b", 0, 0, 0.5], ["Ba", "4e", 0, 0, 0.0999], ["Ba", "4e", 0, 0, 0.2011], ["Ba", "4e", 0, 0, 0.3988], ["Ca", "4e", 0, 0, 0.3002], ["Zr", "4d", 0, 0.5, 0.25], ["Zr", "8h", 0, 0.5, 0.0504], ["Zr", "8h", 0, 0.5, 0.1514], ["O", "4c", 0, 0.5, 0], ["O", "8h", 0, 0.5, 0.1009], ["O", "8h", 0, 0.5, 0.2007], ["O", "8i", 0.1954, 0.1954, 0.2541], ["O", "8i", 0.2051, 0.2051, 0.654], ["O", "8i", 0.2117, 0.2117, 0.85], ["O", "8i", 0.2298, 0.2298, 0.0504], ["O", "8i", 0.2299, 0.2299, 0.4497]], "relaxed_in": "r²SCAN", "starting_structure": "a calculated one from the Materials Project"}, "ground_state": {"method": "r²SCAN", "program": "our DFT code", "energy_above_hull_meV_per_atom": 29, "magnetic_order": "none"}, "notes_on_the_results": {"notes": ["By its imaginary polar vibration the perfect crystal would distort at 0 K, and these numbers are for the undistorted form.", "Charges from +2 to 0 were calculated, in a supercell of 200 atoms whose images lie 11.8 Å apart. There, at one mean-value k-point, away from Γ, VASP relaxed nine defect structures with PBEsol, and then, with r²SCAN, the best at each charge that the defect held. A relaxation stops, often at its first step in the second functional, once it is predicted to gain under 4 meV more in the first or 8 meV in the second, and that gain is counted. One that runs out of steps may have up to 50 meV left. The size correction (after Kumagai and Oba) uses a static permittivity taken as 44 to over 200 by axis. In our DFT code's perturbation theory with r²SCAN a polar vibration is imaginary, at 120i cm⁻¹, so the crystal has no static permittivity of its own, and that vibration is taken as real and very soft. Of three sites it is on the one that is lowest at a charge of +2, by 0.03 and 0.21 eV in PBEsol. Its other charges were started only there, and on another site its levels may differ. Of the eight sites that O has, only three were calculated.", "The band edges are HSE06's, by our DFT code, 4.9 eV apart. Aligned by the mean electrostatic potential, HSE06's valence-band top lies 0.72 eV below r²SCAN's, and its conduction-band bottom 0.27 eV above r²SCAN's, whose gap is 3.87 eV with the supercell's settings. Unless it is said below, a deep level stays put while those edges move, so its depth changes by that edge's shift.", "The defect's levels aren't settled, since the perfect crystal itself gains by the distortion that the defect sets off.", "What follows is what came out all the same, and none of it is settled. Started from the distortion around one of the defect's states, the perfect supercell falls by 1.01 eV in PBEsol, and each state's energy may hold a gain of that kind. As the Fermi level rises through the gap, the defect's charge goes from +2 to +1, then 0. (+2/+1) lies 3.64 eV above the valence-band top and 1.21 eV below the conduction-band bottom. (+1/0) lies 4.40 eV above the valence-band top and 0.46 eV below the conduction-band bottom.", "At a charge of +2, its 2 nearest Zr (at first 2.10 Å away) move about 0.2 Å outwards. At a charge of +1, with one unpaired electron and 50% of the atoms' spin on two Zr and one Ba, its 2 nearest Zr (at first 2.10 Å away) move about 0.1 Å outwards. At a charge of 0, its 2 nearest Zr (at first 2.10 Å away) move by under 0.05 Å on average.", "Formation energy, not settled: −2.76 eV with the Fermi level in mid-gap (−7.62 eV at the valence-band top and 0.42 eV at the conduction-band bottom), under the conditions of growth that favour the defect most, with a chemical potential, counted from the element at 0 K, of −5.67 eV for O, in equilibrium with solid CaZrO₃ from the Materials Project, solid Zr₂O from OQMD and solid Ca₂ZrO₄ (structure by analogy). Under the conditions that favour it least, it costs 4.57 eV more. Where the energy is below zero, the defect would form until it had moved the Fermi level. These energies put the crystal 29 meV per atom above its competing phases of other formulas, which is within the functional's error, so it is taken as level with them, which narrows the chemical potentials' range or fixes them.", "At a charge of +1 the defect can capture a hole from the valence-band top, which frees 3.64 eV. Its luminescence isn't settled, since its levels aren't, so these numbers are only for information. The atoms then move, by 2.6 amu^½ Å in mass-weighted distance, and give 1.03 eV to phonons, so the emission peaks at 2.62 eV. Of that relaxation, 0.27 eV is the correction for the cell's size, mostly for the ions' polarisation beyond it. The motion and its forces are only those within the cell. By the forces that set off that motion, the phonons' mean energy is 58 meV, and so the Huang–Rhys factor is 18. That makes the band 0.57 eV wide at half its height in the cold, and 0.64 eV at 300 K. The two states' parabolas cross 1.7 eV up, which is the classical barrier to capture without light. Any error in HSE06's gap passes into these energies.", "No run was made at a negative charge, since the search stops where PBEsol shows no level of the defect's own for more electrons, so such a state isn't ruled out.", "The remaining notes are on the crystal's structure and ground state.", "Learned potentials relaxed some other structures of this formula and put them higher, and DFT didn't calculate them, so one may still be lower."]}, "run_times": {"this_property": ["Our DFT code, r²SCAN single point (50 atoms, 25 k-points): 54 s on 4 vCPUs (Intel Xeon).", "Our DFT code, HSE06 single point with band energies (50 atoms, 25 k-points, bands at 1 k-point): 7.7 min on 32 vCPUs (Intel Xeon).", "Our DFT code, r²SCAN single point with band energies (50 atoms, 25 k-points, bands at 4 k-points): 10 s on 16 vCPUs (AMD EPYC).", "Our DFT code, r²SCAN DFPT Γ-point phonons, permittivity and Born charges with their ground state (50 atoms, 25 k-points, further k-points of its own for the field's response): 4.0 min on 16 vCPUs (AMD EPYC).", "pydefect, finite-size charge corrections, 10 runs: 3 to 5 s each on 4 vCPUs (AMD EPYC), summing to 41 s.", "Its runs, timed or not, include those on the perfect crystal, and any on an element, but not those behind its hull of competing phases."]}}